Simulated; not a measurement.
{"material": "amorphous Ho₀.₉Ga₀.₁O₁.₅ on 3C-SiC", "family": "amorphous insulators on silicon, germanium and other cubic channels", "design": {"channel": "3C-SiC", "host": "Ho", "guest": "Ga", "share": 0.1, "nitrogen": 0}, "what": "one cell of amorphous Ho₀.₉Ga₀.₁O₁.₅", "formula": "Ga4Ho36O60", "method": "Quenched from the melt with the learned potential PET-MAD, which also gave the vibrations, and relaxed with its cell in r²SCAN (our DFT code). The gap with vibrations is from one snapshot, so its difference from the gap at rest is noisy. A gap is at Γ. It passes over one filled level for every 20 anions, and up to as many empty ones that are spread over fewer than ten atoms. The optical permittivity is from r²SCAN in VASP.", "check_against_measurements": {"summary": "This method failed its check, against internal photoemission from one group on 12 channels and photoemission from seven groups on silicon. Between channels, a change in the insulator's conduction edge over the channel's valence edge was 0.68 eV off (root mean square), where 0.5 was allowed and predicting no change gives 0.70. A change of insulator was 0.69 eV off for electrons, against 0.64, and 0.87 for holes, against 0.92. Without silica, both were about twice as far off as predicting no change. Against internal photoemission, the conduction edges of insulators other than silica lay 0.5 eV too low on silicon, on average, and 0.5 eV too high on germanium. Barriers for holes were 0.7 eV too high on average, and Al₂O₃'s and HfO₂'s on silicon 0.9 to 2.3 eV too high. Nine of the alloy channels weren't compared, SiGe among them. The channel's gap, which the barrier for electrons subtracts, is unchecked, as are the density, the permittivity and the bonds.", "properties": {}}, "known_limit": "Where our DFT code holds a lanthanide's 4f shell in the core, it uses pslibrary's PAW files with an added f projector. That projector was set by agreement with VASP, so a repeat in VASP isn't wholly independent.", "caveats": ["The learned potential treated Ho as Y. DFT has Ho with its 4f shell in the core, so the edges leave out any 4f levels.", "By our own rule, a cell is partly crystallised if its cations' strongest Bragg peak is over half a perfect crystal's. Glassy ones have 0.15 to 0.4 of it, and some lie between.", "The hybrid's gaps of these glasses can miss those of real films by about 2 eV either way. Silica's is 9.9 eV against a measured 8.9 (Afanas'ev and Stesmans, 2000)."], "quench_ps": 13.8, "partly_crystallised": false, "density_g_cm3": 8.411, "optical_permittivity_zz": 3.801, "gap_ev": {"r2scan": 3.875, "hse06": 4.891, "dielectric_dependent_pbe0": 5.744, "dielectric_dependent_pbe0_with_vibrations": 5.553}, "cations": {"Ga": {"anions_around": 4.5, "median_bond_angstrom": 1.886}, "Ho": {"anions_around": 6.472, "median_bond_angstrom": 2.274}}, "largest_force_left_ev_angstrom": 0.036, "structure_from_learned_potential": {"lattice_angstrom": [[11.449, 0.0, 0.0], [0.0, 11.449, 0.0], [0.0, 0.0, 11.449]], "sites_fractional": [["Ga", 0.9705, 0.0409, 0.0505], ["Ho", 0.4728, 0.1647, 0.2949], ["Ga", 0.2403, 0.4107, 0.9882], ["Ho", 0.621, 0.3699, 0.7725], ["Ho", 0.0503, 0.5745, 0.86], ["O", 0.5838, 0.0243, 0.3766], ["O", 0.3186, 0.5558, 0.0223], ["Ho", 0.7441, 0.9652, 0.2816], ["O", 0.633, 0.8495, 0.1742], ["O", 0.8311, 0.0876, 0.4313], ["O", 0.4588, 0.4531, 0.6959], ["O", 0.6793, 0.5542, 0.4398], ["O", 0.8264, 0.0444, 0.6867], ["Ho", 0.4057, 0.3087, 0.5455], ["O", 0.704, 0.2069, 0.8778], ["O", 0.1235, 0.9863, 0.0454], ["O", 0.4897, 0.1124, 0.0966], ["O", 0.1285, 0.9433, 0.7241], ["Ho", 0.6738, 0.143, 0.5508], ["O", 0.8632, 0.9269, 0.0123], ["Ho", 0.8861, 0.2321, 0.7618], ["O", 0.5731, 0.2616, 0.447], ["Ga", 0.7944, 0.6464, 0.7826], ["O", 0.2055, 0.3564, 0.5394], ["Ho", 0.9751, 0.0471, 0.5519], ["O", 0.0399, 0.3473, 0.3141], ["Ho", 0.1632, 0.3103, 0.7365], ["Ho", 0.7683, 0.0151, 0.8726], ["O", 0.2333, 0.805, 0.2252], ["O", 0.0668, 0.7316, 0.9871], ["O", 0.9278, 0.139, 0.9283], ["O", 0.7492, 0.1256, 0.1798], ["O", 0.3482, 0.3062, 0.3398], ["Ho", 0.2854, 0.1373, 0.0522], ["O", 0.0401, 0.1883, 0.6562], ["Ho", 0.1736, 0.6397, 0.1276], ["Ho", 0.7817, 0.8624, 0.5928], ["Ho", 0.1294, 0.9637, 0.2452], ["O", 0.0899, 0.4751, 0.0388], ["O", 0.0161, 0.1458, 0.1686], ["Ho", 0.303, 0.7237, 0.379], ["O", 0.0024, 0.6433, 0.2168], ["O", 0.9715, 0.853, 0.5462], ["O", 0.7323, 0.7955, 0.761], ["O", 0.1998, 0.7054, 0.7928], ["Ho", 0.9587, 0.7424, 0.3832], ["Ho", 0.5372, 0.8323, 0.768], ["Ho", 0.4539, 0.1039, 0.8027], ["O", 0.2738, 0.094, 0.234], ["O", 0.3706, 0.1141, 0.4758], ["Ho", 0.2454, 0.0476, 0.6054], ["O", 0.4357, 0.7024, 0.6831], ["O", 0.693, 0.5494, 0.6954], ["Ho", 0.8821, 0.4919, 0.2471], ["O", 0.8151, 0.6352, 0.9402], ["O", 0.7698, 0.8009, 0.4107], ["O", 0.8421, 0.3454, 0.1247], ["O", 0.5446, 0.2147, 0.6806], ["O", 0.4883, 0.7473, 0.4323], ["Ho", 0.6302, 0.6969, 0.3054], ["Ho", 0.8178, 0.4804, 0.5508], ["Ho", 0.1805, 0.8792, 0.8952], ["O", 0.5855, 0.9756, 0.8916], ["O", 0.6192, 0.9517, 0.609], ["O", 0.3426, 0.9802, 0.9426], ["O", 0.1747, 0.2568, 0.9381], ["Ho", 0.1374, 0.7784, 0.6246], ["Ho", 0.8763, 0.2202, 0.2867], ["Ho", 0.1272, 0.4865, 0.42], ["Ho", 0.365, 0.5959, 0.8269], ["O", 0.9342, 0.6188, 0.7037], ["O", 0.2177, 0.4698, 0.8271], ["O", 0.7652, 0.6262, 0.1767], ["O", 0.3073, 0.1932, 0.7163], ["O", 0.7857, 0.3684, 0.3755], ["O", 0.2719, 0.8691, 0.5094], ["O", 0.4688, 0.4719, 0.4325], ["O", 0.506, 0.7285, 0.9296], ["O", 0.3332, 0.3236, 0.0883], ["Ho", 0.466, 0.9327, 0.4987], ["Ho", 0.5298, 0.5866, 0.5687], ["Ga", 0.6194, 0.3999, 0.374], ["Ho", 0.1877, 0.2218, 0.3546], ["O", 0.4046, 0.9659, 0.6923], ["O", 0.946, 0.8847, 0.2462], ["O", 0.1148, 0.061, 0.4275], ["O", 0.9415, 0.5519, 0.4291], ["O", 0.2514, 0.5555, 0.2884], ["O", 0.5187, 0.602, 0.1879], ["Ho", 0.8969, 0.7499, 0.0836], ["Ho", 0.403, 0.4514, 0.2178], ["O", 0.6047, 0.4281, 0.9571], ["Ho", 0.0001, 0.3045, 0.0175], ["Ho", 0.6635, 0.2645, 0.0681], ["Ho", 0.5031, 0.921, 0.0516], ["Ho", 0.6245, 0.6017, 0.03], ["O", 0.9822, 0.3795, 0.8314], ["O", 0.5726, 0.3421, 0.2254], ["O", 0.1395, 0.6726, 0.4676], ["O", 0.7677, 0.3134, 0.6378]]}, "structure_after_r2scan": {"lattice_angstrom": [[11.305, 0.405, -0.404], [0.405, 11.552, 0.123], [-0.404, 0.123, 10.878]], "sites_fractional": [["Ga", 0.9726, 0.0524, 0.069], ["Ho", 0.4819, 0.1631, 0.2696], ["Ga", 0.2056, 0.4114, 0.9786], ["Ho", 0.6157, 0.3599, 0.7739], ["Ho", 0.0396, 0.5958, 0.825], ["O", 0.5459, 0.9805, 0.292], ["O", 0.3086, 0.5264, 0.0285], ["Ho", 0.7725, 0.9599, 0.2829], ["O", 0.6818, 0.8371, 0.1578], ["O", 0.8443, 0.0762, 0.4482], ["O", 0.4519, 0.4571, 0.6884], ["O", 0.6941, 0.5507, 0.4351], ["O", 0.8511, 0.0402, 0.7191], ["Ho", 0.4256, 0.3151, 0.5224], ["O", 0.6507, 0.1932, 0.8956], ["O", 0.1142, 0.0085, 0.009], ["O", 0.4694, 0.1282, 0.0583], ["O", 0.167, 0.9453, 0.7098], ["Ho", 0.7023, 0.1496, 0.5698], ["O", 0.8597, 0.947, 0.0512], ["Ho", 0.9378, 0.2343, 0.7861], ["O", 0.5918, 0.2504, 0.4278], ["Ga", 0.7451, 0.6448, 0.7819], ["O", 0.2258, 0.3324, 0.5271], ["Ho", 0.9985, 0.023, 0.5776], ["O", 0.0499, 0.3594, 0.2943], ["Ho", 0.17, 0.3217, 0.717], ["Ho", 0.7649, 0.0367, 0.894], ["O", 0.2257, 0.7935, 0.1912], ["O", 0.0312, 0.7386, 0.9693], ["O", 0.8907, 0.1754, 0.9717], ["O", 0.7416, 0.1381, 0.2103], ["O", 0.3631, 0.3096, 0.3194], ["Ho", 0.2608, 0.13, 0.012], ["O", 0.0662, 0.1746, 0.6654], ["Ho", 0.1426, 0.6381, 0.1176], ["Ho", 0.7922, 0.8444, 0.6054], ["Ho", 0.159, 0.955, 0.2798], ["O", 0.0569, 0.4909, 0.0083], ["O", 0.0324, 0.1401, 0.1976], ["Ho", 0.3314, 0.7093, 0.3429], ["O", 0.9859, 0.6398, 0.2217], ["O", 0.9957, 0.8357, 0.5714], ["O", 0.6475, 0.7565, 0.6919], ["O", 0.1922, 0.7013, 0.7922], ["Ho", 0.9805, 0.7369, 0.4038], ["Ho", 0.4979, 0.8281, 0.7896], ["Ho", 0.4836, 0.11, 0.8257], ["O", 0.2871, 0.0796, 0.2137], ["O", 0.3769, 0.1234, 0.4609], ["Ho", 0.2599, 0.0815, 0.6145], ["O", 0.3943, 0.7059, 0.6687], ["O", 0.6882, 0.5194, 0.7018], ["Ho", 0.8714, 0.4926, 0.2821], ["O", 0.7546, 0.6642, 0.9439], ["O", 0.787, 0.7981, 0.4159], ["O", 0.8441, 0.351, 0.1514], ["O", 0.5389, 0.2136, 0.6709], ["O", 0.5022, 0.7515, 0.4415], ["Ho", 0.639, 0.7087, 0.3137], ["Ho", 0.8416, 0.4673, 0.5869], ["Ho", 0.1787, 0.868, 0.8997], ["O", 0.599, 0.953, 0.9043], ["O", 0.649, 0.9742, 0.5617], ["O", 0.3515, 0.9406, 0.9463], ["O", 0.1071, 0.2679, 0.9104], ["Ho", 0.2116, 0.7859, 0.6092], ["Ho", 0.8894, 0.2106, 0.3192], ["Ho", 0.1429, 0.4842, 0.4174], ["Ho", 0.3603, 0.5794, 0.821], ["O", 0.8812, 0.6574, 0.7018], ["O", 0.2094, 0.4706, 0.8167], ["O", 0.7498, 0.6139, 0.1841], ["O", 0.3048, 0.1832, 0.7895], ["O", 0.8064, 0.3547, 0.4133], ["O", 0.2798, 0.8783, 0.4413], ["O", 0.48, 0.477, 0.4305], ["O", 0.479, 0.6921, 0.9218], ["O", 0.2308, 0.3032, 0.1087], ["Ho", 0.4742, 0.9434, 0.4775], ["Ho", 0.5359, 0.5993, 0.576], ["Ga", 0.6335, 0.4024, 0.3788], ["Ho", 0.2059, 0.2171, 0.3265], ["O", 0.4223, 0.9777, 0.6783], ["O", 0.9705, 0.8939, 0.2814], ["O", 0.1223, 0.0816, 0.4415], ["O", 0.9631, 0.5447, 0.4583], ["O", 0.247, 0.5506, 0.2774], ["O", 0.4858, 0.6355, 0.2078], ["Ho", 0.8583, 0.75, 0.0861], ["Ho", 0.3996, 0.4601, 0.2087], ["O", 0.6028, 0.4302, 0.9553], ["Ho", 0.0174, 0.3146, 0.0841], ["Ho", 0.6849, 0.2792, 0.0745], ["Ho", 0.5096, 0.9373, 0.0841], ["Ho", 0.6039, 0.592, 0.0456], ["O", 0.9872, 0.4152, 0.7256], ["O", 0.5846, 0.3761, 0.2118], ["O", 0.172, 0.6673, 0.4643], ["O", 0.7775, 0.2974, 0.6754]]}, "run_times": ["r²SCAN and HSE06 on the channel's crystal in our DFT code (8 atoms): 9 s on 16 vCPUs (AMD EPYC).", "melt, quench and vibrations of the glass with PET-MAD, 6 runs (100 atoms): 1,534 to 1,810 s each on 4 vCPUs (AMD EPYC).", "r²SCAN relaxation of the glass in our DFT code, 6 runs (100 atoms): 187 to 495 s each on 16 vCPUs (AMD EPYC, Intel Xeon).", "levels of the glass in our DFT code, once with HSE06 and twice with dielectric-dependent PBE0, 6 runs (100 atoms): 275 to 605 s each on 16 vCPUs (AMD EPYC, Intel Xeon).", "melt and quench of the insulator on the channel with PET-MAD, 10 runs (225 atoms): 624 to 1,471 s each on 16 vCPUs (AMD EPYC, Intel Xeon).", "r²SCAN relaxation of the stack in our DFT code, 10 runs (225 atoms): 90 to 294 s each on 16 vCPUs (AMD EPYC, Intel Xeon)."]}